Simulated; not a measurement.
{"formula": "PtCu4Zn5", "space_group": "P4/mmm", "property": "relaxed structure and formation energy", "method": {"name": "r²SCAN", "program": "dft", "known_error": "On alloys and other crystals with few anions or none in our tests, it missed measured formation enthalpies by 0.05 eV per atom and volumes by 1.5% on average. Its competing phases and elements may have used any of our builds. Put on one zero, their energies agreed within 0.13 meV per atom in nine of ten, but about one magnetic run in fifty ended in another state."}, "notes": ["A learned potential took the relaxation's first steps, and DFT finished it. No distortion of lower symmetry was looked for, except any that an order of spins or orbitals brings, so the crystal may be unstable against one.", "The values with spin–orbit coupling rest on a further run, with no atom moved. All the others leave it out.", "The hull is built from a list of measured and predicted phases of these elements, in the same method. Most of those were relaxed by a learned potential and then loosely by DFT, which in a few left the potential's cell as it was.", "In our tests the cohesive energies of 22 transition metals missed by 0.4 eV per atom on average, and a compound carries its elements' errors in proportion.", "The states at the Fermi level are averaged over about 0.1 eV.", "A label such as Cu1 counts that element's sites, in the structure's order.", "The formation energy is relative to fcc Pt, fcc Cu and hcp Zn.", "Our list of phases has no other structure of this formula, so none was compared."], "structure": {"cell": {"a": 2.911, "c": 15.083}, "sites": [["Pt", "1a", 0, 0, 0], ["Cu", "2g", 0, 0, 0.2092], ["Cu", "2g", 0, 0, 0.4029], ["Zn", "1d", 0.5, 0.5, 0.5], ["Zn", "2h", 0.5, 0.5, 0.1103], ["Zn", "2h", 0.5, 0.5, 0.3054]], "relaxed_in": "r²SCAN", "before_relaxation": {"source": "a calculated one from the Alexandria database", "space_group": "P4/mmm", "cell": {"a": 2.99, "c": 14.942}, "sites": [["Pt", "1a", 0, 0, 0], ["Cu", "2g", 0, 0, 0.2082], ["Cu", "2g", 0, 0, 0.403], ["Zn", "1d", 0.5, 0.5, 0.5], ["Zn", "2h", 0.5, 0.5, 0.1096], ["Zn", "2h", 0.5, 0.5, 0.3054]]}}, "values": {"formation_energy_eV_per_atom": -0.203, "energy_above_hull_meV_per_atom": 26, "cohesive_energy_eV_per_atom": 3.06, "band_gap_eV": 0.0, "states_at_fermi_level_per_eV_per_atom": 0.24, "unenhanced_sommerfeld_coefficient_mJ_per_K2_per_mol_of_atoms": 0.57, "density_g_per_cm3": 10.08, "volume_Å3_per_atom": 12.78, "magnetic_order": "none", "formation_energy_with_spin_orbit_eV_per_atom": -0.196, "band_gap_with_spin_orbit_eV": 0.0, "states_at_fermi_level_with_spin_orbit_per_eV_per_atom": 0.24, "dimensions_of_bonding": 3, "is_polar": false, "nearest_neighbours_Å": {"Cu–Zn": 2.52, "Pt–Zn": 2.65}, "neighbours": {"Pt": "8 Zn at 2.65 Å and 4 Pt at 2.91 Å", "Cu1": "8 Zn (4 at 2.52 and 4 at 2.54 Å) and 5 Cu (4 at 2.91 and 1 at 2.92 Å)", "Cu2": "8 Zn at 2.53 Å and 6 Cu (4 at 2.91, 1 at 2.92 and 1 at 2.93 Å)", "Zn1": "8 Cu at 2.53 Å and 6 Zn (4 at 2.91 and 2 at 2.94 Å)", "Zn2": "4 Cu at 2.54 Å, 4 Pt at 2.65 Å and 5 Zn (4 at 2.91 and 1 at 2.94 Å)", "Zn3": "8 Cu (4 at 2.52 and 4 at 2.53 Å) and 6 Zn (4 at 2.91 and 2 at 2.94 Å)"}, "shortest_distances_of_other_pairs_Å": {"Pt–Cu": 3.15}, "lowest_mixture_of_other_formulas": [{"formula": "Cu3Zn", "space_group": "Pm-3m", "share_of_atoms": 0.463, "formation_energy_eV_per_atom": -0.076, "structure_is_by_analogy": true}, {"formula": "PtZn3", "space_group": "I4/mmm", "share_of_atoms": 0.4, "formation_energy_eV_per_atom": -0.441, "structure_is_from": "the Materials Project"}, {"formula": "Cu5Zn8", "space_group": "I-43m", "share_of_atoms": 0.137, "formation_energy_eV_per_atom": -0.126, "structure_is_from": "the Materials Project"}], "energy_above_that_mixture_meV_per_atom": 26}, "notes_on_the_results": {"notes": ["No lower state came from starting with parallel or opposed spins."]}, "run_times": {"relaxation_and_ground_state": ["The learned potential PET-MAD, first guess at the structure, which DFT may not use (10 atoms): 11 s on 4 vCPUs (AMD EPYC).", "r²SCAN single point, 6 runs (10 atoms): from 9 s (288 k-points, light settings) to 19 s (676 k-points) on 4 vCPUs (AMD EPYC), summing to 83 s.", "r²SCAN single point, 4 runs (20 atoms, 144 k-points, spin-polarised, light settings): 10 to 21 s each on 16 vCPUs (AMD EPYC), summing to 58 s.", "r²SCAN relaxation (10 atoms, 324 k-points, 6 steps): 24 s on 4 vCPUs (AMD EPYC).", "r²SCAN relaxation (10 atoms, 676 k-points, 6 steps): 15 s on 16 vCPUs (AMD EPYC).", "r²SCAN single point with band energies (10 atoms, 392 k-points, bands at 169 k-points): 8 s on 16 vCPUs (AMD EPYC).", "r²SCAN single point with density of states (10 atoms, 162 k-points, 1,296-point k-mesh for the density of states): 26 s on 4 vCPUs (AMD EPYC).", "r²SCAN+SOC single point with density of states (10 atoms, 162 k-points, 1,296-point k-mesh for the density of states): 25 s on 16 vCPUs (AMD EPYC).", "Together these used 38 vCPU-minutes."]}}